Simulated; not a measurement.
{"formula": "EuBi2S4", "space_group": "Pnma", "property": "effective masses", "method": {"name": "r²SCAN without spin–orbit coupling or phonons, as the bare bands' conductivity masses, averaged over each edge's carriers at 300 K", "program": "The DFT code and BoltzTraP2 26.3.1", "known_error": "Our tests don't cover masses that fail their checks, or that are from a gap under 0.1 eV."}, "notes": ["Carrier masses, by BoltzTraP2 on the DFT code's bands in r²SCAN without spin–orbit coupling, whose gap is 0.07 eV. They are averaged over the carriers in all of a band edge's valleys at 300 K, with one relaxation time. Below, k is in the reciprocal axes of the conventional cell. The figures in these notes are only a guide, and aren't given as values.", "Values are capped at 50 mₑ. A heavier mass is only rough, and the interpolation's noise can make it far too light.", "r²SCAN puts europium's filled 4f states too high, so the holes here may be theirs where a real crystal's aren't.", "The remaining notes are on the crystal's structure and ground state.", "r²SCAN can make the volume of a compound of divalent Eu 5% too small.", "r²SCAN puts europium's filled 4f states too high, so the real gap may be much wider than r²SCAN's.", "r²SCAN can choose the wrong magnetic order, or give one to a crystal that really has none."], "caution": "Some of these results are doubtful; see the notes after them.", "values": {"electron_mass_mₑ": null, "hole_mass_mₑ": null}, "structure": {"cell": {"a": 11.653, "b": 4.082, "c": 14.579}, "sites": [["Eu", "4c", 0.2319, 0.25, 0.1533], ["Bi", "4c", 0.3878, 0.25, 0.405], ["Bi", "4c", 0.4356, 0.25, 0.8916], ["S", "4c", 0.1755, 0.25, 0.514], ["S", "4c", 0.2409, 0.25, 0.8005], ["S", "4c", 0.4448, 0.25, 0.59], ["S", "4c", 0.4847, 0.25, 0.2118]], "relaxed_in": "r²SCAN", "starting_structure": "a calculated one from the Materials Project"}, "ground_state": {"method": "r²SCAN", "program": "dft", "energy_above_hull_meV_per_atom": 20, "magnetic_order": "ferromagnetic", "kind_of_order_is_decided_in_this_method": false}, "notes_on_the_results": {"notes": ["Electrons, whose edge lies at a point near k = (0.4, 0, 0): 0.35 mₑ along a, 1.14 along c and 1.41 along b, with a harmonic mean of 0.67. Their density-of-states mass, that of one band with both spins which would hold as many carriers as all their valleys do, is 1.24 mₑ. At the edge's own wavevector, the next band of its spin lies 0.14 eV higher. Among the states within 0.1 eV of the edge, that vertical distance falls to zero. The other spin's edge lies at about the same level.", "Holes, whose edge lies at a point near k = (0, 0.2, 0.27): 24.9 mₑ along b, 87 along a and 100 along c, with a harmonic mean of 48.9. Their band comes within 0.02 eV of that edge at a point near k = (0.4, 0, 0), where the gap counts as direct. Their density-of-states mass, that of one band with both spins which would hold as many carriers as all their valleys do, is 19.1 mₑ. At the edge's own wavevector, the next band of its spin lies 0.02 eV lower. Among the states within 0.1 eV of the edge, that vertical distance falls to zero. The other spin's edge lies about 1.58 eV lower.", "With a gap under 0.1 eV the masses are unsure, since a slight error in the levels could close it, or change a light mass greatly.", "The remaining notes are on the crystal's structure and ground state.", "Learned potentials relaxed some other structures of this formula and put them higher, and DFT didn't calculate them, so one may still be lower.", "The magnetic order is undecided, since the lowest states are too close to rank with confidence."]}, "run_times": {"this_property": ["r²SCAN single point with band energies, 7 runs (28 atoms, 144 k-points, spin-polarised): from 44 s (bands at 2 k-points) to 5.1 min (bands at 320 k-points) on 16 vCPUs (AMD EPYC), summing to 17 min.", "BoltzTraP2, band interpolation and Boltzmann transport (28 atoms, 33 bands, 603 irreducible k-points): 20 s on 4 vCPUs (AMD EPYC).", "Together these used 4.6 vCPU-hours."]}}